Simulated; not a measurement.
{"formula": "Cu6Hg3As4S12", "space_group": "R3", "property": "point defect", "of": {"defect": "Hg vacancy"}, "method": {"name": "HSE06 supercell at one k-point, with the atoms held where r²SCAN left them after a search in PBEsol, and corrected for its size", "program": "VASP 6.6.1, with our DFT code for the band gap and the permittivities, and pydefect 0.10.1 for the correction"}, "notes": ["Charges from +2 to −2 were calculated, in a supercell of 50 atoms whose images lie 10.1 Å apart. There, at one mean-value k-point, away from Γ, VASP relaxed 27 defect structures with PBEsol, and then, with r²SCAN, the best at each charge that the defect held. A relaxation stops, often at its first step in the second functional, once it is predicted to gain under 4 meV more in the first or 8 meV in the second, and that gain is counted. One that runs out of steps may have up to 50 meV left. The size correction (after Kumagai and Oba) uses a static permittivity of 15.3 to 15.5 by axis, from our DFT code's perturbation theory with r²SCAN. That functional gives this crystal a direct gap of only 0.53 eV, so the permittivity is a rough one, from a coarse k-mesh that avoids the points of high symmetry.", "VASP then ran HSE06 on three of the defect's structures and on the perfect cell, with the atoms held. Those are the states that were stable in r²SCAN or might become so, and the hybrid hasn't tested any other charge. The valence-band top is the perfect cell's highest level, moved by r²SCAN's step from its k-point to the true top, and the gap of 1.2 eV is HSE06's by our DFT code. These values leave out spin–orbit coupling, which hardly changes the ground state's gap.", "At a charge of 0 or above, the vacancy's holes can bond the anions around it in many ways. So further starting structures brought those anions together, or moved one towards the empty site. The most promising new structures, if any, were also relaxed in r²SCAN, and count where it finds them clearly lower. A still lower one isn't ruled out.", "A shallow level's depth isn't the hybrid's own, since the model takes its mass and permittivity from the study in r²SCAN.", "The remaining notes are on the crystal's structure and ground state.", "r²SCAN puts Cu's and Ag's filled d levels too high, so such a compound's gap is typically 0.6 to 1.1 eV too narrow, and can close."], "caution": "Some of these results are doubtful; see the notes after them.", "structure": {"cell": {"a": 13.78, "c": 9.332}, "sites": [["Cu", "9b", 0.0347, 0.5964, 0], ["Cu", "9b", 0.0515, 0.1551, 0.6728], ["Hg", "9b", 0.109, 0.3638, 0.9971], ["As", "3a", 0, 0, 0.3093], ["As", "9b", 0.1698, 0.1164, 0.9906], ["S", "9b", 0.0386, 0.6099, 0.754], ["S", "9b", 0.0588, 0.1665, 0.4266], ["S", "9b", 0.11, 0.3448, 0.7197], ["S", "9b", 0.1933, 0.1295, 0.7486]], "relaxed_in": "r²SCAN", "starting_structure": "a measured one from the Crystallography Open Database"}, "values": {"host_band_gap_eV": 1.25, "stable_charges": [0, -1, -2], "transition_levels": [{"charges": "0/-1", "above_valence_band_eV": 0.04, "below_conduction_band_eV": 1.21, "kind": "shallow acceptor"}, {"charges": "-1/-2", "above_valence_band_eV": 0.16, "below_conduction_band_eV": 1.09, "kind": "shallow acceptor"}]}, "ground_state": {"method": "r²SCAN", "program": "our DFT code", "energy_above_hull_meV_per_atom": 29, "magnetic_order": "none"}, "notes_on_the_results": {"notes": ["As the Fermi level rises through the gap, the defect's charge goes from 0 to −1, then −2. (0/−1) is shallow: no deeper state of its hole was found, and a hydrogen-like model with a calculated band mass of 0.71 free-electron masses binds it by roughly 0.041 eV. (−1/−2) is shallow: no deeper state of its hole was found, and a hydrogen-like model with a calculated band mass of 0.71 free-electron masses binds it by roughly 0.16 eV. No positive state was found to be stable in the gap.", "Counting from the valence-band top, the study from r²SCAN's energies, in the same gap, has (0/−1) shallow, about 0.041 eV from the valence-band top by a hydrogen-like model; (−1/−2) shallow, about 0.16 eV from the valence-band top by a hydrogen-like model.", "At a charge of −2, its 4 nearest S (at first 2.54 to 2.60 Å away) move about 0.15 Å inwards.", "In HSE06 some of the charge is in a band at a charge of −1, so that state is left out.", "These further numbers aren't settled. A state at a charge of −1 isn't counted, since some of the charge is in a band. If it is counted, then by HSE06's own states, at 0, −1 and −2, (−1/−2) lies 0.24 eV above the valence-band top. The energy of so spread a hole depends on the cell. At its one k-point, the perfect crystal's highest filled level lies 0.23 eV below the valence-band top, and the hole gains up to 0.13 eV by exchange with itself."], "on_the_method": {"known_error": "This sort of defect wasn't checked systematically, but donors' levels deeper than 0.1 eV were 0.3 eV from measured ones on average, and anion vacancies' 0.5 eV."}}, "run_times": {"this_property": ["Our DFT code, HSE06 single point with band energies (25 atoms, 28 k-points, bands at 2 k-points): 4.8 min on 16 vCPUs (AMD EPYC).", "Our DFT code, r²SCAN single point with band energies (25 atoms, 54 k-points, bands at 4 k-points): 15 s on 16 vCPUs (AMD EPYC).", "Our DFT code, r²SCAN DFPT permittivity and Born charges with their ground state (25 atoms, 3×3×3 k-mesh): 11 min on 16 vCPUs (AMD EPYC).", "Our DFT code, r²SCAN DFPT Γ-point phonons with their ground state (25 atoms, 3×3×3 k-mesh): 2.9 min on 16 vCPUs (AMD EPYC).", "pydefect, finite-size charge corrections, 19 runs: 2 to 3 s each on 4 vCPUs, summing to 49 s.", "Its runs, timed or not, include those on the perfect crystal, and the semilocal search for the defect's structures."]}}